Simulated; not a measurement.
{"formula": "RbPdH2", "space_group": "Cmcm", "property": "relaxed structure and formation energy", "method": {"name": "r²SCAN", "program": "dft", "known_error": "On compounds other than oxides and halides in our tests, it missed measured formation enthalpies by 0.06 eV per atom and volumes by 1.6% on average. Its competing phases and elements may have used any of our builds. Put on one zero, their energies agreed within 0.13 meV per atom in nine of ten, but about one magnetic run in fifty ended in another state."}, "notes": ["A learned potential took the relaxation's first steps, and DFT finished it. No distortion of lower symmetry was looked for, except any that an order of spins or orbitals brings, so the crystal may be unstable against one.", "The hull is built from a list of measured and predicted phases of these elements, in the same method. Most of those were relaxed by a learned potential and then loosely by DFT, which in a few left the potential's cell as it was.", "In our tests the cohesive energies of 22 transition metals missed by 0.4 eV per atom on average, and a compound carries its elements' errors in proportion.", "The states at the Fermi level are averaged over about 0.1 eV.", "The formation energy leaves out zero-point energy, which matters with so much hydrogen.", "The formation energy is relative to bcc Rb, fcc Pd (ferromagnetic in r²SCAN, unlike the real metal; the moments lower that metal by about 10 meV per Pd atom) and H₂ molecules."], "structure": {"cell": {"a": 5.456, "b": 10.971, "c": 5.431}, "sites": [["Rb", "4c", 0, 0.157, 0.25], ["Pd", "4c", 0, 0.4922, 0.25], ["H", "8f", 0, 0.3978, 0.5067]], "relaxed_in": "r²SCAN", "before_relaxation": {"source": "a guess, made by putting other elements into another crystal's structure, and relaxing or resizing it with learned potentials", "space_group": "Cmcm", "cell": {"a": 5.587, "b": 10.899, "c": 5.35}, "sites": [["Rb", "4c", 0, 0.1538, 0.25], ["Pd", "4c", 0, 0.4921, 0.25], ["H", "8f", 0, 0.3945, 0.5078]]}}, "values": {"formation_energy_eV_per_atom": -0.307, "energy_above_hull_meV_per_atom": 0, "cohesive_energy_eV_per_atom": 2.69, "band_gap_eV": 0.0, "states_at_fermi_level_per_eV_per_atom": 0.14, "unenhanced_sommerfeld_coefficient_mJ_per_K2_per_mol_of_atoms": 0.34, "density_g_per_cm3": 3.96, "volume_Å3_per_atom": 20.32, "magnetic_order": "none", "dimensions_of_bonding": 3, "is_polar": false, "nearest_neighbours_Å": {"Pd–H": 1.74, "Rb–H": 2.99}, "neighbours": {"Rb": "6 H (2 at 2.99 and 4 at 3.09 Å)", "Pd": "4 H (2 at 1.74 and 2 at 1.79 Å) and 2 Pd at 2.72 Å (Pd–Pd–Pd 173°) [PdH₄ square, angles 79 to 107°]", "H": "2 Pd at 1.74 and 1.79 Å (101° apart) and 3 Rb (1 at 2.99 and 2 at 3.09 Å)"}, "shortest_distances_of_other_pairs_Å": {"Rb–Pd": 3.27}, "lowest_mixture_of_other_formulas": [{"formula": "Rb2PdH4", "space_group": "P4_2/mnm", "share_of_atoms": 0.875, "formation_energy_eV_per_atom": -0.344, "structure_is_from": "the Materials Project"}, {"formula": "Pd", "share_of_atoms": 0.125}], "energy_above_that_mixture_meV_per_atom": -6}, "notes_on_the_results": {"notes": ["Through its 4 H, Pd shares edges with 2 Pd. That count leaves out Rb.", "Another structure of this formula, one from Alexandria in space group Cmcm too, lies 1 meV per atom above the crystal, which counts as a tie, and has nearly the same volume.", "The relaxed crystal is itself among the listed phases, one built by analogy with a form of CsPdH₂.", "No moments survive from a start with parallel spins.", "It has no gap, as the valence and conduction bands overlap, by at least 0.57 eV."]}, "run_times": {"relaxation_and_ground_state": ["The learned potential PET-MAD, first guess at the structure, which DFT may not use (8 atoms): 12 s on 4 vCPUs (AMD EPYC).", "r²SCAN single point, 4 runs (8 atoms): from 6 s (200 k-points, light settings) to 15 s (640 k-points) on 4 vCPUs, summing to 39 s.", "r²SCAN relaxation, 2 runs (8 atoms): 8 s (256 k-points, 6 steps) and 10 s (640 k-points, 4 steps) on 16 vCPUs (AMD EPYC).", "r²SCAN single point with band energies, 2 runs (8 atoms, 300 k-points): 8 s (bands at 246 k-points) and 10 s (bands at 727 k-points) on 16 vCPUs (AMD EPYC).", "r²SCAN single point with band energies, 2 runs (8 atoms, 300 k-points): 15 s (bands at 7 k-points) and 17 s (bands at 11 k-points) on 4 vCPUs (AMD EPYC).", "Together these used 15 vCPU-minutes."]}}